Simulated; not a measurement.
{"material": "amorphous Sn₄₈Zn₃₄W₁₈ oxide", "nominal_atomic_percent": {"O": 64.79, "Sn": 16.9, "W": 6.34, "Zn": 11.97}, "how_its_cells_were_made": "The learned potential PET-MAD-S 1.6 cooled 6 melts of about 100 atoms (starting temperature 3100 to 3900 K) at 67 to 86 K/ps, with its pressure corrected to DFT's, to 45% of their starting temperature, and then to 300 K in a few ps. VASP, in r²SCAN+rVV10 without spin, then relaxed each glass's atoms and volume at 0 K. Springs kept the hot anions from pairing. So fast a quench leaves more disorder than a real glass has, and the composition may really crystallise or unmix.", "cell": "Number 2 of 6. One cell's values scatter about the glass's.", "atoms_in_the_cell": {"O": 67, "Sn": 17, "W": 7, "Zn": 12}, "structure": {"method": "A learned potential's quench, last relaxed in r²SCAN+rVV10 by our DFT code.", "cubic_cell_side_angstrom": 11.034, "positions_angstrom": {"O": [[6.14, 2.08, 6.67], [9.51, 10.23, 5.85], [3.8, 1.31, 8.33], [4.01, 3.19, 3.05], [7.53, 3.02, 3.8], [8.33, 4.11, 1.28], [1.84, 5.95, 1.81], [3.57, 4.65, 0.42], [3.47, 5.71, 6.62], [5.71, 4.61, 5.4], [0.6, 1.87, 4.88], [7.19, 10.59, 4.33], [8.65, 0.93, 1.77], [8.55, 1.69, 5.9], [1.49, 2.9, 10.31], [5.45, 3.62, 8.94], [1.01, 10.03, 0.83], [10.28, 3.76, 9.18], [5.96, 1.26, 1.96], [10.25, 3.96, 5.58], [3.94, 10.15, 0.66], [5.47, 10.47, 6.35], [6.65, 5.86, 2.45], [8.04, 2.38, 10.31], [10.87, 4.86, 0.55], [6.09, 8.05, 5.01], [0.93, 4.92, 7.58], [10.55, 7.76, 11.02], [7.68, 9.05, 7.51], [7.89, 3.82, 7.66], [9.36, 7.82, 5.02], [2.91, 8.39, 7.04], [2.64, 0.26, 6.07], [4.7, 6.4, 9.1], [8.9, 6.82, 1.66], [0.72, 2.0, 7.67], [0.01, 9.23, 8.13], [4.37, 7.42, 0.86], [4.27, 5.95, 3.86], [0.5, 8.06, 3.02], [0.92, 9.66, 5.22], [7.68, 0.46, 8.24], [9.27, 9.54, 2.25], [10.96, 0.04, 3.06], [3.68, 1.73, 0.61], [0.85, 6.93, 5.74], [6.91, 7.62, 0.27], [1.27, 2.94, 2.34], [9.6, 6.55, 7.35], [9.71, 10.24, 10.82], [10.73, 1.66, 0.57], [5.77, 9.29, 2.29], [2.88, 4.28, 8.91], [5.94, 4.99, 0.01], [2.61, 0.58, 2.74], [4.7, 0.73, 4.14], [5.03, 9.31, 9.67], [10.43, 5.27, 3.37], [2.05, 4.74, 4.52], [8.37, 5.78, 10.19], [7.15, 9.98, 0.06], [3.4, 8.99, 3.7], [2.0, 7.47, 9.45], [2.14, 10.36, 9.22], [3.62, 2.98, 5.9], [5.79, 1.02, 10.01], [8.09, 5.42, 4.97]], "Sn": [[0.53, 3.59, 4.01], [6.29, 6.27, 4.34], [10.95, 6.55, 1.74], [0.85, 8.96, 10.08], [4.36, 1.16, 6.41], [10.26, 9.34, 4.04], [3.82, 0.38, 10.04], [10.15, 5.97, 5.43], [7.44, 3.45, 5.73], [9.48, 8.52, 6.99], [7.19, 0.97, 0.41], [8.72, 8.58, 0.61], [1.66, 4.12, 0.85], [1.72, 9.95, 7.15], [5.26, 9.73, 4.35], [6.91, 2.27, 8.62], [7.59, 10.93, 6.29]], "W": [[0.96, 3.47, 8.63], [4.38, 4.79, 9.73], [7.46, 5.61, 0.69], [3.7, 4.66, 5.26], [4.12, 1.58, 2.41], [10.41, 0.1, 1.29], [5.37, 8.83, 0.61]], "Zn": [[2.51, 9.73, 2.11], [3.77, 5.97, 2.03], [3.78, 8.09, 8.76], [8.57, 4.48, 3.16], [9.69, 3.3, 0.0], [1.63, 0.38, 4.38], [9.01, 5.14, 8.51], [10.36, 1.97, 6.29], [6.77, 9.91, 8.99], [7.49, 1.18, 3.4], [1.98, 7.97, 4.57], [1.8, 6.68, 7.47]]}}, "density": {"method": "The volume that VASP's r²SCAN+rVV10 gave after the learned potential's quench.", "known_error": "It was 4% from the measured density (root mean square) in 45 oxide glasses and dense films.", "g_per_cm3": 6.38}, "thermal_conductivity": {"method": "Calculated by the harmonic theory of Allen and Feldman, in r²SCAN+rVV10 without spin, by our plane-wave PAW DFT code. That relaxed the cell's atoms again at its volume, to 0.003 eV/Å, and found its force constants by perturbation theory, at 500 eV and Γ. They were interpolated to 4×4×4 wavevectors, with the long-ranged forces of the Born charges. A mode's diffusivity sums its couplings to the others by the heat flux, and we gave that sum's delta function a Gaussian's standard deviation of 1 meV, which is four spacings of the lower half of the modes. The modes have Bose–Einstein statistics, and the structure is frozen at every temperature. Anharmonicity, the long free paths of sound waves, any electrons' heat and a film's interfaces are left out.", "known_error": "It usually reads low, and it failed its check on films. For about 55 bulk oxide glasses at room temperature, it gave a median 0.8 of the measured value, and 0.65 to 1.1 for eight in ten. About a quarter of those were measured as diffusivities, which we multiplied by our own heat capacities. For 19 oxide and nitride films the median was 0.8 too, but that range was 0.5 to 1.6, and it predicted the changes between one laboratory's films no better than assuming none. In–Zn and In–Ga–Zn oxides read 0.45 to 0.75, and no oxide of Hf or Zr could be checked. Other temperatures are nearly unchecked, and the cold values can be much lower still, as Si₃N₄'s was at 100 K.", "at_300_k_w_per_m_k": 0.706, "along_x_y_and_z_at_300_k_w_per_m_k": [0.728, 0.657, 0.733], "by_temperature_w_per_m_k": {"100 K": 0.406, "150 K": 0.528, "200 K": 0.61, "250 K": 0.666, "300 K": 0.706, "400 K": 0.755, "500 K": 0.783, "600 K": 0.8}}, "dielectric_response": {"method": "Perturbation theory in r²SCAN+rVV10 by our DFT code, on a shifted 2×2×2 mesh, with the ions' part from the harmonic modes at Γ. One soft mode can dominate that part in a cell.", "known_error": "These weren't themselves checked against measurements. In 356 oxide cells both constants were a median 2% above those of a method in VASP, whose static constant erred by about 25% against measured oxides. That one was 1.6 to 1.8 times too high for five of nine films with much La or Zr, and only 0.4 to 0.6 of the four highest measured constants, those of Nb₂O₅, SrTa₂O₆, LaLuO₃ and a bismuth borate.", "electronic_dielectric_constant": 4.17, "static_dielectric_constant": 14.0, "mean_born_charges_e": {"O": -2.05, "Sn": 4.08, "W": 5.74, "Zn": 2.31}}, "run_times": ["r²SCAN+rVV10 relaxation, perturbation theory with a field and Allen–Feldman sums in our DFT code (103 atoms): 814 s on 16 vCPUs (AMD EPYC)."]}